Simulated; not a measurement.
{"what": "The passage of one Rh atom through graphene with no defect, at 4% biaxial tension.", "series": ["Metals through graphene with no defect, at 4% biaxial tension (the metal changes)", "Rh through graphene with no defect, under biaxial tension (the strain changes)"], "method": "Plane-wave PAW DFT in our DFT code, with a smooth cutoff about 450 eV, Gaussian smearing of 0.05 eV, a dipole correction and a search for lower electronic states at each minimum and top. Structures, and every value that names no other method, are from r²SCAN+rVV10 on a shifted 2×2 k-mesh, at its own lattice constant. The values of HSE06+rVV10, rev-vdW-DF2, RPBE are single points at those structures, and not their own minima or saddles. HSE06's rVV10 has our DFT code's own fitted damping. RPBE has no dispersion. Each value under energies includes the change that r²SCAN+rVV10 gave on a shifted 4×4 k-mesh. The periodic cell is neutral, with one guest, and the sheet free-standing, with no substrate, metal film or field. Energies are static, with no zero-point or thermal terms, and with collinear spin and no spin–orbit coupling.", "search": "The learned potential PET-MAD-S 1.6 proposed the structures: it dropped the atom on up to ten spots of each face (or of one, where they're alike) and put it at 16 random places in the sheet, all within 2.3 Å of the cell's middle, and relaxed 6 ways through, of which 2 had their minima relaxed in DFT. The minima and tops given here were then relaxed in r²SCAN+rVV10, with every atom free and the cell fixed, the tops by a climbing elastic band. The atom was also dropped on any of the usual sites that those lacked in r²SCAN+rVV10 itself. The path is the lowest over all those hops, which may be joined through copies by symmetry. Hops that looked far lower than the highest weren't climbed. No path was tried on which the atom stays behind in place of one of the sheet's, so a lower route may exist.", "lab_check": "The barriers are unchecked, as we found no measured one for a metal's passage through a known opening. Against related measurements, mostly on supported sheets or bulk crystals, r²SCAN+rVV10 missed two of our marks. Taking a top under the free atom's energy plus 0.3 eV as passable, it gave 4 of 5 reported outcomes (3 of them inferred with DFT's help), but not the only one that was blocked, Au at bilayer silica. For K on graphene it gave a binding 46% (0.46 eV) stronger, and a height just over 7% lower, than those on graphite, against marks of 25% and 7%. It met our marks on 6 bond lengths in graphene's holes (1.2% off on average; 4 are EXAFS fits of N-doped carbon powders) and on adatoms' sites and magnetism (5 of 6 right, but not Co's site).", "known_errors": "The search can miss a lower path or minimum. A second one, with other random starts and twice the effort, moved 5 of 58 random cases' barriers by over 0.1 eV: one down by 0.4 eV (53%), and four up by 8 to 14%. Another learned potential led DFT to a barrier over 0.1 eV lower in 2 of 27 (by 4 to 5%), and to such a deeper minimum in 1 of 28 (by 7% of its binding). Cells about twice as large moved 10 barriers by 0.05 eV on average (1.5% of their mean, but 45% of the smallest), and their binding energies by up to 7%, though the cases that depend most on the k-mesh weren't among them. In 4 cases VASP, on the same structures, differed by up to 0.02 eV in the barrier (at most 8%) and up to 0.13 eV in the binding energy (29% of that one).", "definitions": "A minimum counts if the guest has pulled none of the sheet's atoms from its place, or else only where no other was found. A landing is the lowest such one that an atom dropped from that side relaxed into, which can lie within the sheet, or at which the proposed paths stopped at over 0.5 Å from the middle on that side, if the way from there has the same top. A barrier is the path's top over that landing, so it leaves out the energy to get away again afterwards. The binding energy is the free atom's and the empty sheet's, less that of the deepest minimum that counts, which needn't lie on the path. A height is over the sheet's middle plane, as that lies about the atom. The solid metal is fcc Rh.", "empty_sheet": {"cell": "C72", "unstrained_lattice_constant_A": 2.455, "faces_are_alike": true, "widest_straight_channel_radius_to_the_nuclei_A": 1.47, "buckling_A": 0.0, "cell_moment_muB": {"r²SCAN+rVV10": 0.0, "HSE06+rVV10": 0.0, "rev-vdW-DF2": 0.0, "RPBE": 0.0}, "work_function_of_the_upper_face_eV": 4.6}, "free_atom_moment_muB": {"r²SCAN+rVV10": 3.0, "HSE06+rVV10": 3.0, "rev-vdW-DF2": 3.0, "RPBE": 3.0}, "energies": {"barrier_from_above_eV": {"r²SCAN+rVV10": 6.55, "HSE06+rVV10": 6.77, "rev-vdW-DF2": 6.64, "RPBE": 7.23}, "binding_energy_eV": {"r²SCAN+rVV10": 1.82, "HSE06+rVV10": 1.68, "rev-vdW-DF2": 2.18, "RPBE": 1.32}, "top_over_the_free_atom_eV": {"r²SCAN+rVV10": 4.73, "HSE06+rVV10": 5.09, "rev-vdW-DF2": 4.46, "RPBE": 5.91}, "deepest_minimum_over_the_solid_metal_eV": {"r²SCAN+rVV10": 3.97}, "top_over_the_solid_metal_eV": {"r²SCAN+rVV10": 10.51}}, "agreement": {"barrier_from_above": "The 4 functionals span 0.68 eV (10% of r²SCAN+rVV10's value), and agree on the sign.", "binding_energy": "The 4 functionals span 0.86 eV (47% of r²SCAN+rVV10's value), and agree on the sign.", "top_over_the_free_atom": "The 4 functionals span 1.45 eV (31% of r²SCAN+rVV10's value), and agree on the sign."}, "rates": {"about": "log₁₀ of the passages a second of an atom at the upper landing, by Arrhenius's law with an assumed, and not calculated, attempt frequency of 10¹³ per second. It leaves out getting away on the far side, and the atom's leaving by easier ways.", "at_100_C": {"r²SCAN+rVV10": -75.5, "HSE06+rVV10": -78.4, "rev-vdW-DF2": -76.7, "RPBE": -84.6, "spread_in_decades": 9.2}, "at_400_C": {"r²SCAN+rVV10": -36.0, "HSE06+rVV10": -37.7, "rev-vdW-DF2": -36.7, "RPBE": -41.1, "spread_in_decades": 5.1}}, "landing_from_above": {"height_A": 1.73, "nearest_neighbours_A": {"C": [2.27, 2.27, 2.29, 2.29, 2.29, 2.3]}, "guest_hirshfeld_moment_muB": 0.86, "guest_bader_charge_e": 0.37, "largest_move_of_a_sheet_atom_A": 0.03, "cell_moment_muB": {"r²SCAN+rVV10": 1.0, "HSE06+rVV10": 1.0, "rev-vdW-DF2": 1.0, "RPBE": 1.0}, "work_function_of_the_upper_face_eV": 4.22}, "top_of_the_path": {"height_A": -0.14, "nearest_neighbours_A": {"C": [1.92, 1.93, 1.93, 1.95, 1.98, 1.99]}, "guest_hirshfeld_moment_muB": 0.38, "guest_bader_charge_e": 0.6, "sheet_bonds_opened": ["C–C from 1.47 to 2.37 Å", "C–C from 1.47 to 2.60 Å", "C–C from 1.47 to 2.65 Å"], "largest_move_of_a_sheet_atom_A": 0.94, "cell_moment_muB": {"r²SCAN+rVV10": 1.0, "HSE06+rVV10": 1.0, "rev-vdW-DF2": 0.98, "RPBE": 1.0}, "work_function_of_the_upper_face_eV": 4.78, "energy_of_bending_the_sheet_alone_eV": 12.12}, "path": {"about": "From above to below, in r²SCAN+rVV10, without the finer mesh. Energies count from the landing from above, and the images' include the smearing's entropy.", "steps": [{"minimum_eV": 0.0, "height_A": 1.73, "nearest_neighbours_A": {"C": [2.27, 2.27, 2.29, 2.29, 2.29, 2.3]}}, {"hop": "climbed", "top_eV": 6.28, "images_height_A": [1.73, 1.6, 0.67, 1.15, 0.64], "images_eV": [0.0, 2.84, 6.28, 4.76, 6.27], "images_cell_moment_muB": [1.0, 1.0, 1.0, 1.0, 1.0], "its_dips_relaxed": [{"minimum_eV": 0.0, "height_A": 1.73, "nearest_neighbours_A": {"C": [2.27, 2.27, 2.29, 2.29, 2.29, 2.29]}}]}, {"minimum_eV": 6.27, "height_A": 0.64, "nearest_neighbours_A": {"C": [1.96, 1.97, 1.98, 1.98, 1.99, 2.0]}}, {"hop": "climbed", "top_eV": 6.56, "images_height_A": [0.64, 0.36, -0.14, -0.78, -1.24, -1.7, -1.73], "images_eV": [6.27, 6.4, 6.56, 5.36, 4.64, 0.96, 0.0], "images_cell_moment_muB": [1.0, 1.0, 1.0, 1.0, 1.0, 1.0, 1.0]}, {"minimum_eV": 0.0, "height_A": -1.73, "nearest_neighbours_A": {"C": [2.27, 2.27, 2.29, 2.29, 2.29, 2.3]}}], "higher_paths_tops_eV": [7.15]}, "structures": {"about": "Cartesian positions in Å, from r²SCAN+rVV10, of the guest and of 24 of the sheet's atoms about its way.", "cell": [[15.318, 0.0, 0.0], [-7.659, 13.265, 0.0], [0.0, 0.0, 14.0]], "empty": ["C 0.00 1.47 0.00", "C 1.28 0.74 0.00", "C -1.28 3.68 0.00", "C 0.00 2.95 0.00", "C 2.55 -2.95 0.00", "C 1.28 -0.74 0.00", "C 2.55 -1.47 0.00", "C 2.55 1.47 0.00", "C 3.83 0.74 0.00", "C 1.28 3.68 0.00", "C 2.55 2.95 0.00", "C 3.83 -0.74 0.00", "C -3.83 0.74 0.00", "C -2.55 -2.95 0.00", "C -1.28 -3.68 0.00", "C -3.83 -0.74 0.00", "C -2.55 -1.47 0.00", "C -2.55 1.47 0.00", "C -1.28 0.74 0.00", "C -2.55 2.95 0.00", "C 0.00 -2.95 0.00", "C 1.28 -3.68 0.00", "C -1.28 -0.74 0.00", "C 0.00 -1.47 0.00"], "landing_from_above": ["Rh 0.00 0.00 1.72", "C 0.00 1.50 -0.02", "C 1.28 0.74 0.00", "C -1.28 3.70 -0.01", "C 0.00 2.97 -0.01", "C 2.56 -2.96 -0.01", "C 1.29 -0.75 -0.02", "C 2.57 -1.49 -0.01", "C 2.57 1.48 0.01", "C 3.83 0.74 0.01", "C 1.28 3.69 0.00", "C 2.56 2.95 0.01", "C 3.84 -0.74 0.00", "C -3.84 0.74 0.00", "C -2.56 -2.95 0.01", "C -1.28 -3.69 0.00", "C -3.83 -0.74 0.01", "C -2.57 -1.48 0.01", "C -2.57 1.49 -0.01", "C -1.29 0.75 -0.02", "C -2.56 2.96 -0.01", "C 0.00 -2.97 -0.01", "C 1.28 -3.70 -0.01", "C -1.28 -0.74 0.00", "C 0.00 -1.50 -0.02"], "top_of_the_path": ["Rh 0.02 -0.09 -0.19", "C 0.31 1.84 0.19", "C 1.43 1.18 0.23", "C -1.29 3.76 0.11", "C 0.04 3.17 0.15", "C 2.65 -3.09 -0.21", "C 1.47 -1.22 -0.76", "C 2.72 -1.65 -0.37", "C 2.71 1.63 0.08", "C 3.89 0.76 -0.06", "C 1.35 3.84 0.11", "C 2.64 3.09 0.08", "C 3.88 -0.76 -0.14", "C -4.00 0.75 0.15", "C -2.60 -2.99 -0.02", "C -1.28 -3.75 -0.13", "C -4.00 -0.75 0.12", "C -2.76 -1.54 0.16", "C -2.77 1.54 0.21", "C -1.74 0.65 0.33", "C -2.61 3.00 0.13", "C 0.06 -3.18 -0.37", "C 1.35 -3.85 -0.22", "C -1.74 -0.66 0.36", "C 0.32 -1.90 -0.77"]}, "run_times": ["relaxation with r²SCAN+rVV10 in our DFT code (2 atoms): 4 s on 8 vCPUs (AMD EPYC).", "starting structures, relaxed by the learned potential PET-MAD-S 1.6 (72 atoms): 54 s on 4 vCPUs (AMD EPYC).", "r²SCAN+rVV10 relaxations in our DFT code, with searches for lower electronic states, 11 runs (72 to 73 atoms): 68 to 437 s each on 16 vCPUs (AMD EPYC, Intel Xeon).", "a search for resting places and paths, by the learned potential PET-MAD-S 1.6 (73 atoms): 538 s on 8 vCPUs (Intel Xeon).", "r²SCAN+rVV10 climbing elastic band in our DFT code, with a search for lower electronic states at its top, 3 runs (73 atoms): 1,028 to 1,379 s each on 16 vCPUs (AMD EPYC).", "single points in our DFT code, with searches for lower electronic states, by r²SCAN+rVV10, rev-vdW-DF2, RPBE, 4 runs (1 to 73 atoms): 60 to 668 s each on 16 vCPUs (AMD EPYC, Intel Xeon).", "HSE06+rVV10 single point in our DFT code, started from r²SCAN+rVV10's, with searches for lower electronic states, 4 runs (1 to 73 atoms): 14 to 32 s each on one H200.", "single points in our DFT code, with searches for lower electronic states, by r²SCAN+rVV10 (72 atoms): 134 s on 16 vCPUs (AMD EPYC).", "r²SCAN+rVV10 relaxation of the solid metal in our DFT code (1 atoms): 10 s on 8 vCPUs (AMD EPYC)."]}